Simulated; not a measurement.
{"formula": "Ta2Ru5AlB2", "space_group": "P4/mbm", "property": "Bader charges", "method": {"name": "r²SCAN, with Bader's analysis of the density", "program": "our DFT code", "known_error": "In our tests on over 100 crystals, our DFT code's and VASP's mean charges of an element differed by 0.01 e in the median, and by about 0.3 e at most, in perchlorates, where our DFT code's match a calculation with all the electrons."}, "notes": ["Sites are numbered by element in the order of the structure's list, and are given only where an element's atoms differ by 0.05 e or more.", "A Bader charge is not an oxidation state: in a salt it's usually smaller, and in an alloy it also counts how the atoms share the space.", "Our own script averages the atoms' charges, and gives any maximum of the density on a bond between two like atoms of a non-metal or metalloid to those atoms.", "Electrons between the atoms, as in an electride, count as an atom's unless the density has a maximum there.", "The values leave out spin–orbit coupling."], "values": {"mean_charges_e": {"Ta": 1.49, "Ru": -0.89, "Al": 2.0, "B": -0.26}, "charges_of_unlike_sites_e": {"Ru1": -0.52, "Ru2": -0.98}, "mean_basin_volumes_Å3": {"Ta": 12.8, "Ru": 16.4, "Al": 5.1, "B": 7.1}}, "structure": {"cell": {"a": 9.215, "c": 2.99}, "sites": [["Ta", "4g", 0.1771, 0.6771, 0], ["Ru", "2c", 0, 0.5, 0.5], ["Ru", "8j", 0.0697, 0.2147, 0.5], ["Al", "2a", 0, 0, 0], ["B", "4g", 0.3751, 0.8751, 0]], "relaxed_in": "r²SCAN", "starting_structure": "a calculated one from the Alexandria database"}, "ground_state": {"method": "r²SCAN", "program": "our DFT code", "energy_above_hull_meV_per_atom": 0, "magnetic_order": "none"}, "run_times": {"this_property": ["Our DFT code, r²SCAN single point with Bader charges (20 atoms, 352 k-points): 37 s on 16 vCPUs (AMD EPYC)."]}}